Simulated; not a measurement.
{"formula": "Y2Ti2O7", "space_group": "Fd-3m", "property": "core-level binding energy in X-ray photoemission", "of": {"line": "O 1s"}, "method": {"name": "HSE06 without the valence electrons' spin–orbit coupling, with a core electron taken out of one atom in a supercell of 88 atoms, and the valence electrons relaxed (ΔSCF)", "program": "dft", "known_error": "In our tests without moments, this calculation in HSE06 missed 25 measured lines of B to Ti by 0.45 eV on average, mostly on the low side."}, "notes": ["The hole leaves the supercell charged. The DFT code adds 0.38 eV for its periodic images, with the electrons' permittivity of 5.4 that it gives in r²SCAN.", "Counted from the valence band's top, an energy tells as much of that top as of the atom's charge, and a spectrum that is counted from the Fermi level would lie higher.", "The sites of O are numbered as the structure lists them, and a value without a site is the mean over its atoms.", "The energies are the calculation's own, with no measured line to set their scale. In the supercell, the DFT code's search for a lower state of the electrons was off. Satellites, vibrations and surfaces are left out.", "The remaining notes are on the crystal's structure and ground state.", "A real form can lie above another if it is made at high pressure or temperature. DFT can also misrank two forms, as r²SCAN puts rutile above anatase, and hcp Co above bcc.", "In a wide-gap oxide of Ti, V, Nb, Ta, Mo or W, the gap in r²SCAN is typically 0 to 15% below the measured edge of absorption, by our tests."], "structure": {"origin_choice": 2, "cell": {"a": 10.095}, "sites": [["Y", "16c", 0, 0, 0], ["Ti", "16d", 0.5, 0.5, 0.5], ["O", "8a", 0.125, 0.125, 0.125], ["O", "48f", 0.4204, 0.125, 0.125]], "relaxed_in": "r²SCAN", "starting_structure": "a measured one from the Crystallography Open Database"}, "values": {"binding_energy_from_the_valence_band_top_eV": 526.33, "binding_energy_from_the_valence_band_top_by_site_eV": {"O1": 526.92, "O2": 526.23}, "counted_from": "the valence band's top"}, "ground_state": {"method": "r²SCAN", "program": "dft", "energy_above_hull_meV_per_atom": 9, "magnetic_order": "none"}, "notes_on_the_results": {"notes": ["The same calculation in plain r²SCAN gives a mean of 527.69 eV. Part of that difference is the core's own, and alike in all of the element's crystals.", "The remaining notes are on the crystal's structure and ground state.", "The crystal lies 9 meV per atom above another structure of this formula, one built by analogy with a form of Nd₂Ti₂O₇, in space group P2_1."]}, "run_times": {"this_property": ["HSE06 single point (22 atoms, 16 k-points): 11 s on 16 vCPUs (AMD EPYC).", "r²SCAN DFPT permittivity and Born charges with their ground state (22 atoms, 4×4×4 k-mesh, 4×4×4 k-mesh for the density and further k-points of its own for the field's response): 13 s on 16 vCPUs (Intel Xeon).", "pydefect, image-charge correction: 2 s on 4 vCPUs (AMD EPYC).", "HSE06 ΔSCF core-level binding energy from a ground state and a spin-polarised core-hole run (88 atoms, 4 k-points): 15 min on 16 vCPUs (AMD EPYC).", "HSE06 ΔSCF core-level binding energy from a ground state and a spin-polarised core-hole run (88 atoms, 4 k-points): 12 min on 32 vCPUs (AMD EPYC).", "r²SCAN single point (22 atoms, 16 k-points): 6 s on 4 vCPUs (AMD EPYC).", "r²SCAN ΔSCF core-level binding energy from a ground state and a spin-polarised core-hole run, 2 runs (88 atoms, 4 k-points): 49 to 58 s each on 16 vCPUs (AMD EPYC).", "Together these used 11 vCPU-hours."]}}